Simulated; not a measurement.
{"formula": "Sr2TiO4", "space_group": "I4/mmm", "property": "vacancy", "of": {"defect": "Ti vacancy", "charge": 0}, "method": {"name": "r²SCAN supercell, relaxed in a fixed cell", "program": "dft", "known_error": "In 25 pure metals the vacancy's energy was 0.3 eV from the measured one on average and up to 1.1 eV off, and five vacancies other than O's in compounds with a gap were 0.2 to 1.1 eV too low; no alloy or metallic compound was checked, and of magnetic compounds only two oxides, whose O vacancies were 0.3 and 0.9 eV too high."}, "notes": ["Those differ slightly, which adds to the error of any difference between the runs, and can by itself fail a check.", "It is in a supercell of 63 atoms that repeats every 10.4 Å.", "In the compound the chemical potential of Ti is at most its element's, and wherever it is lower, the vacancy costs less by as much.", "Only the neutral defect was calculated, though in a crystal with a gap a charged one may cost less.", "The remaining notes are on the crystal's structure and ground state.", "The gap in r²SCAN is typically 20 to 30% too narrow, by our tests."], "caution": "Some of these results are doubtful; see the notes after them.", "structure": {"cell": {"a": 3.889, "c": 12.584}, "sites": [["Sr", "4e", 0, 0, 0.3547], ["Ti", "2a", 0, 0, 0], ["O", "4c", 0, 0.5, 0], ["O", "4e", 0, 0, 0.1579]], "relaxed_in": "r²SCAN", "starting_structure": "a measured one from the Crystallography Open Database"}, "values": {"formation_energy_with_its_atom_put_in_its_element_eV": 14.5, "the_same_with_no_atom_moved_eV": 16.74, "element_as": "ω-Ti (space group P6/mmm, lower in r²SCAN than its usual form)", "change_of_net_moment_muB": 2.0}, "ground_state": {"method": "r²SCAN", "program": "dft", "energy_above_hull_meV_per_atom": 0, "magnetic_order": "none"}, "notes_on_the_results": {"notes": ["Relaxing moves the nearest atoms: 6 O by 0.06 to 0.29 Å outwards. That counts only the distance from the site, and the whole move is up to 2.37 Å. The distances that shorten by 0.4 Å or more, to under 3.6 Å, are 1 O–O from 2.78 to 1.33 Å, 1 O–Sr from 4.87 to 2.63 Å, 2 O–Sr from 4.72 to 3.41 Å, 2 O–O from 4.72 to 3.18 Å and 2 O–O from 3.89 to 3.47 Å.", "The crystal's gap in r²SCAN is 2.43 eV, and the vacancy leaves 1.0 empty states in it, about 0.6 eV above the valence band, and 1.0 empty states in it, about 0.9 eV above the valence band.", "Many real oxides, nitrides and halides trap a hole on one or two anions beside a cation's vacancy, and a functional without exact exchange tends to spread it. So such a vacancy's empty levels may lie much deeper in the gap, and nothing here shows that it is a shallow acceptor.", "A learned potential (PET-OMat) gave DFT its first guess. It also pushed the atoms around this vacancy to look for other minima, and the lowest that it reached in that way led DFT to the form that counts. Such a search can miss a still lower one. Five further starting structures for DFT had a new bond or two between the vacancy's anions. Those gave no clearly lower form. Also relaxed: the same site from a starting structure with bonded anions, 0.51 eV higher (its largest move is O's 0.71 Å, its shortest new contact is O–O at 1.34 Å and its highest filled level lies about 0.5 eV above the valence band); the same site from the undistorted crystal, 1.11 eV higher (its largest move is O's 0.23 Å); the same site from a starting structure with bonded anions, 1.33 eV higher (its largest move is O's 1.19 Å, its shortest new contact is O–O at 1.48 Å and its highest filled level lies about 0.8 eV above the valence band); the same site from a starting structure with bonded anions, 3.04 eV higher; the same site from a starting structure with bonded anions, 3.23 eV higher.", "The remaining notes are on the crystal's structure and ground state.", "Learned potentials relaxed some other structures of this formula and put them higher, and DFT didn't calculate them, so one may still be lower."]}, "run_times": {"this_property": ["The learned potential PET-OMat, relaxations of a supercell with a vacancy (62 atoms, 1 defect position): 84 s on 16 vCPUs (AMD EPYC).", "r²SCAN relaxation in a fixed cell, 13 runs (2×2×2 k-mesh): from 20 s (62 atoms, 7 steps) to 99 s (62 atoms, spin-polarised, 13 steps) on 16 vCPUs, summing to 9.3 min.", "r²SCAN single point, 20 runs (62 atoms, spin-polarised): from 21 s to 76 s (both of those: 2×2×2 k-mesh) on 16 vCPUs, summing to 12 min.", "r²SCAN single point, 2 runs (7 atoms): 4 s (72 k-points) and 6 s (243 k-points) on 4 vCPUs.", "r²SCAN single point, 2 runs (62 atoms, 2×2×2 k-mesh, spin-polarised): 53 to 61 s each on 16 vCPUs (AMD EPYC).", "Together these used 6.6 vCPU-hours.", "Its runs, timed or not, include those on the perfect crystal, but not any shared ones behind its element's energy."]}}